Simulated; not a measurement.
{"material": "TiSi on GaAs(001)", "family": "semiconductors under one contact", "design": {"semiconductor": "GaAs", "face": "(001)", "contact": "TiSi"}, "name": "TiSi on GaAs(001)", "semiconductor": "GaAs", "semiconductor_face": "(001)", "contact": "TiSi", "contact_structure": "FeB type", "contact_space_group": "Pnma", "spin": "none, so any magnetic order is left out", "terminating_element": null, "segregated_element": null, "method": "Periodic cells of alternating semiconductor and contact, each with two interfaces and its own orientation of the contact, which takes the strain. The learned potential PET-MAD chose each cell's endings and arrangement. Our DFT code then relaxed all but the semiconductor's middle in r²SCAN (PAW, 480 eV). A barrier joins r²SCAN's Fermi level to the bulk's HSE06 band edges through the electrostatic potential in that middle, with spin–orbit coupling in the valence edge. It and the interface energy are means of the cell's two interfaces. The interface energy is against the bulk semiconductor and the strained contact, whose strain energy is the learned potential's, at the chemical potentials given, which are in the middle of any range that is left free, and against the pure element for any added atoms. That with no reservoir has each cell at the potentials that favour it least, of those that the two crystals allow. A relaxation has settled once its forces are under 0.12 eV/Å and the next step promises under 0.03 eV, or once they are under 0.35 eV/Å and two steps have gained under 0.03 eV.", "check_against_measurements": {"summary": "The calculated electron barriers were compared with 84 published values, for cleanly laid metals and a few silicides on 16 semiconductors, and their difference between two semiconductors under one contact was 0.42 eV off (root mean square), or 0.38 eV without two partly finished cases. Diamond, SiC, GaN and ZnO were then set aside, as their barriers had been 0.6 to 1.2 eV off in separate checks of changing the contact, and on the other eleven it was 0.30 eV off, against 0.58 eV for predicting none, with barriers that were 0.16 eV too low on average, and nearly 0.4 eV on ZnS, ZnTe and CdTe. The difference between two contacts on one III–V crystal was worse than predicting none, and so was that between two nitrides or other such compounds on Si or Ge. On Ge, counting a later comparison, six of the seven contacts that were calculated under 0.35 eV measure 0.49 to 0.60. The ordered alloys, InAs, GaSb, AlSb, AlP, BP, BAs, BeTe, CdSe, the polar faces of CdS, compound contacts on any of these but Si and Ge, hole barriers, interface energies and the effect of changing the face are unchecked.", "properties": {"electron barrier": {"bar": "missed, with an error in a change of 0.42 eV, against a bar of 0.40 and 1.50 for predicting no change, once two partly finished cases are counted", "least_change_taken_as_resolved": "0.45 eV"}}, "failed": {"a barrier's change between two contacts on one III–V crystal": "an error in a change of 0.22 eV, against a bar of 0.40 and 0.17 for predicting no change", "a barrier's change between two nitrides or other such compounds on Si or Ge": "an error in a change of 0.36 eV, against a bar of 0.40 and 0.26 for predicting no change"}}, "notes": ["arsenic's chemical potential is against its layers as r²SCAN relaxed them, which lie much further apart than in grey arsenic", "every interface is clean and at 0 K; the search lets the outer 3 to 4 Å of each crystal mix, which for a reactive metal can take up most or all of the contact, as that may be only 11 Å thick", "the search is short and can miss the lowest arrangement, and the barriers have no image lowering or band bending", "the k-mesh is shifted to leave out the zone's centre, so states at a band's very edge aren't sampled; a negative barrier means that the Fermi level lies in the band, and its size is rough", "VASP supplied the band edges' small steps from the k-mesh to the true extrema, and the spin–orbit shift"], "caution": "Some of these results are doubtful; see the notes after them.", "electron_barrier_eV": 0.62, "hole_barrier_eV": 0.61, "hse06_band_gap_eV": 1.23, "interface_energy_J_per_m2": 0.95, "interface_energy_with_no_reservoir_J_per_m2": 1.8, "values_are": "means over the cells", "cells_without_a_result": 0, "barrier_standard_error_eV": 0.1, "barrier_standard_error_is": "from the 0.14 eV by which such a contact's cells usually scatter", "chemical_potentials_against_the_elements_eV": {"Ga": -0.45, "As": -0.45, "Ti": -0.8, "Si": -0.8}, "cells": [{"contact_face": "(011)", "contact_strains_percent": [2.7, -2.6], "area_angstrom2": 80.4, "formula": "As46Ga40Si32Ti40", "electron_barrier_eV": 0.55, "hole_barrier_eV": 0.68, "interface_energy_J_per_m2": 0.81, "rough_electron_barriers_at_the_semiconductors_upper_and_lower_faces_from_the_field_in_its_middle_eV": [0.4, 0.7], "k_mesh": [4, 4, 1], "largest_force_eV_per_angstrom": 0.078, "relaxation_settled": true, "thickest_mixed_layer_angstrom": 0.0, "contact_atoms": 72, "contact_atoms_over_3.6_angstrom_from_the_semiconductors": 48, "structure_from_the_learned_potential": {"lattice_angstrom": [[4.01, 8.019, 0.0], [-8.019, 4.01, 0.0], [0.366, -1.272, 37.976]], "species": ["Ti", "Ti", "Ti", "Ti", "Si", "Si", "Si", "Si", "Si", "Si", "Si", "Si", "Ti", "Ti", "Ti", "Ti", "Ti", "Ti", "Ti", "Ti", "As", "As", "As", "As", "As", "As", "Ga", "Ga", "Ga", "Ga", "Ga", "As", "As", "As", "As", "As", "Ga", "Ga", "Ga", "Ga", "Ga", "As", "As", "As", "As", "As", "Ga", "Ga", "Ga", "Ga", "Ga", "As", "As", "As", "As", "As", "Ga", "Ga", "Ga", "Ga", "Ga", "As", "As", "As", "As", "As", "Ga", "Ga", "Ga", "Ga", "Ga", "As", "As", "As", "As", "As", "Ga", "Ga", "Ga", "Ga", "Ga", "As", "As", "As", "As", "As", "Ga", "Ga", "Ga", "Ga", "Ga", "As", "As", "As", "As", "As", "Ga", "Ga", "Ga", "Ga", "Ga", "As", "As", "As", "As", "As", "Ti", "Ti", "Ti", "Ti", "Ti", "Ti", "Ti", "Ti", "Si", "Si", "Si", "Si", "Si", "Si", "Si", "Si", "Ti", "Ti", "Ti", "Ti", "Ti", "Ti", "Ti", "Ti", "Si", "Si", "Si", "Si", "Si", "Si", "Si", "Si", "Ti", "Ti", "Ti", "Ti", "Ti", "Ti", "Ti", "Ti", "Si", "Si", "Si", "Si", "Si", "Si", "Si", "Si", "Ti", "Ti", "Ti", "Ti"], "cartesian_positions_angstrom": [[-1.707, 7.679, -15.647], [1.62, 7.792, -15.65], [0.287, 1.647, -15.645], [-4.432, 5.719, -15.642], [-0.194, 9.676, -14.923], [-4.027, 11.063, -14.9], [1.789, 3.639, -14.894], [-2.018, 5.044, -14.857], [-0.027, 6.303, -14.325], [-3.884, 7.809, -14.286], [-1.905, 1.948, -14.187], [-6.098, 4.258, -14.149], [2.33, 5.662, -13.442], [-3.753, 3.694, -13.418], [-0.273, 3.843, -13.398], [-2.369, 9.754, -13.398], [0.488, 8.326, -12.913], [-5.639, 6.329, -12.836], [-0.396, 0.459, -12.86], [-2.221, 6.493, -12.812], [-4.03, 8.16, -11.918], [0.128, 5.988, -11.624], [-0.486, 10.057, -11.492], [0.247, 2.423, -11.348], [-3.872, 5.15, -11.32], [-4.172, 10.646, -11.172], [-1.983, 1.026, -10.738], [-1.877, 5.833, -9.862], [-5.889, 5.954, -9.872], [1.868, 5.941, -9.75], [-2.127, 10.096, -9.754], [-1.95, 3.716, -8.693], [-2.054, 7.964, -8.562], [1.937, 8.036, -8.501], [-5.955, 7.937, -8.452], [-6.014, 4.045, -8.393], [-0.07, 3.98, -7.152], [-3.855, 4.018, -7.148], [-0.067, 8.052, -7.087], [3.961, 8.056, -7.06], [-3.979, 8.007, -7.034], [-4.011, 2.031, -5.678], [-3.992, 5.986, -5.667], [-4.01, 10.037, -5.669], [-0.011, 2.027, -5.656], [-0.005, 6.004, -5.712], [2.005, 6.015, -4.253], [-2.005, 2.005, -4.253], [-2.005, 6.015, -4.253], [-2.005, 10.024, -4.253], [-6.015, 6.015, -4.253], [2.005, 8.019, -2.835], [-2.005, 4.01, -2.835], [-2.005, 8.019, -2.835], [-6.015, 4.01, -2.835], [2.005, 4.01, -2.835], [-4.01, 8.019, -1.418], [4.01, 8.019, -1.418], [0.0, 4.01, -1.418], [0.0, 8.019, -1.418], [-4.01, 4.01, -1.418], [-4.01, 10.024, 0.0], [0.0, 2.005, 0.0], [0.0, 6.015, 0.0], [-4.01, 2.005, 0.0], [-4.01, 6.015, 0.0], [-2.005, 6.015, 1.418], [-2.005, 10.024, 1.418], [-6.015, 6.015, 1.418], [2.005, 6.015, 1.418], [-2.005, 2.005, 1.418], [-2.005, 8.019, 2.835], [-6.015, 4.01, 2.835], [2.005, 4.01, 2.835], [2.005, 8.019, 2.835], [-2.005, 4.01, 2.835], [0.0, 4.01, 4.253], [0.0, 8.019, 4.253], [-4.01, 4.01, 4.253], [-4.01, 8.019, 4.253], [0.0, 0.0, 4.253], [-0.001, 6.017, 5.671], [-4.011, 2.001, 5.681], [-4.008, 6.018, 5.683], [-4.007, 10.019, 5.696], [-0.008, 2.006, 5.663], [-6.03, 6.04, 7.071], [-2.002, 1.986, 7.086], [-1.997, 6.048, 7.096], [1.989, 5.989, 7.098], [-1.993, 10.034, 7.114], [-1.943, 4.014, 8.468], [-6.031, 4.054, 8.498], [1.967, 7.986, 8.514], [-6.0, 8.001, 8.557], [-2.006, 8.04, 8.577], [-3.966, 4.133, 9.781], [-4.035, 11.916, 9.876], [0.005, 3.983, 9.952], [0.003, 8.003, 10.0], [-4.009, 8.036, 10.005], [-4.166, 2.239, 11.248], [-0.368, 1.823, 11.337], [-3.552, 5.949, 11.405], [0.063, 5.972, 11.49], [-4.13, 10.156, 11.691], [0.322, 3.692, 12.875], [-4.402, 7.771, 12.89], [-2.377, 1.722, 12.902], [-1.821, 9.536, 12.919], [-1.698, 6.282, 13.402], [-4.339, 4.369, 13.41], [1.74, 6.345, 13.447], [-7.685, 4.279, 13.452], [-6.119, 6.192, 14.146], [-0.094, 8.164, 14.171], [-1.968, 3.815, 14.171], [-3.978, 9.77, 14.375], [-6.002, 3.012, 14.894], [2.218, 8.399, 14.909], [-3.827, 6.399, 14.92], [-0.013, 5.028, 14.933], [-3.608, 2.285, 15.634], [-0.297, 2.403, 15.639], [-5.639, 8.287, 15.668], [-2.289, 8.394, 15.679], [-2.241, 5.071, 16.434], [-4.235, 11.113, 16.476], [0.464, 7.018, 16.446], [-5.558, 5.004, 16.418], [-1.848, 10.418, 17.206], [0.147, 4.4, 17.217], [1.966, 8.998, 17.206], [-4.048, 6.971, 17.217], [2.124, 5.663, 17.838], [-3.891, 3.66, 17.825], [-1.71, 7.137, 17.843], [0.297, 1.16, 17.834], [-1.506, 3.017, 18.653], [-3.507, 9.025, 18.646], [-0.197, 9.098, 18.636], [-6.206, 7.099, 18.654], [-0.147, 5.771, 19.35], [-6.159, 3.771, 19.338], [2.556, 7.71, 19.339], [-3.458, 5.698, 19.352], [-3.778, 3.123, 20.146], [2.242, 5.136, 20.158], [0.064, 1.629, 20.155], [-1.944, 7.66, 20.157], [-3.798, 10.404, 20.776], [-1.806, 4.386, 20.798], [0.396, 7.83, 20.769], [-5.614, 5.808, 20.782], [0.586, 3.692, 21.531], [-1.418, 9.733, 21.569], [-2.115, 1.792, 21.542], [-4.121, 7.793, 21.557]]}, "structure_relaxed_in_r2scan": {"lattice_angstrom": [[4.01, 8.019, 0.0], [-8.019, 4.01, 0.0], [0.385, -1.268, 37.978]], "species": ["Ti", "Ti", "Ti", "Ti", "Si", "Si", "Si", "Si", "Si", "Si", "Si", "Si", "Ti", "Ti", "Ti", "Ti", "Ti", "Ti", "Ti", "Ti", "As", "As", "As", "As", "As", "As", "Ga", "Ga", "Ga", "Ga", "Ga", "As", "As", "As", "As", "As", "Ga", "Ga", "Ga", "Ga", "Ga", "As", "As", "As", "As", "As", "Ga", "Ga", "Ga", "Ga", "Ga", "As", "As", "As", "As", "As", "Ga", "Ga", "Ga", "Ga", "Ga", "As", "As", "As", "As", "As", "Ga", "Ga", "Ga", "Ga", "Ga", "As", "As", "As", "As", "As", "Ga", "Ga", "Ga", "Ga", "Ga", "As", "As", "As", "As", "As", "Ga", "Ga", "Ga", "Ga", "Ga", "As", "As", "As", "As", "As", "Ga", "Ga", "Ga", "Ga", "Ga", "As", "As", "As", "As", "As", "Ti", "Ti", "Ti", "Ti", "Ti", "Ti", "Ti", "Ti", "Si", "Si", "Si", "Si", "Si", "Si", "Si", "Si", "Ti", "Ti", "Ti", "Ti", "Ti", "Ti", "Ti", "Ti", "Si", "Si", "Si", "Si", "Si", "Si", "Si", "Si", "Ti", "Ti", "Ti", "Ti", "Ti", "Ti", "Ti", "Ti", "Si", "Si", "Si", "Si", "Si", "Si", "Si", "Si", "Ti", "Ti", "Ti", "Ti"], "cartesian_positions_angstrom": [[-1.695, 7.682, -15.65], [1.629, 7.786, -15.617], [0.288, 1.67, -15.644], [-4.436, 5.724, -15.649], [-0.197, 9.662, -14.907], [-4.023, 11.077, -14.893], [1.79, 3.644, -14.877], [-2.042, 5.051, -14.847], [-0.03, 6.283, -14.306], [-3.868, 7.81, -14.303], [-1.916, 1.954, -14.191], [-6.105, 4.271, -14.177], [2.379, 5.671, -13.418], [-3.765, 3.692, -13.397], [-0.293, 3.828, -13.384], [-2.367, 9.752, -13.396], [0.488, 8.328, -12.904], [-5.608, 6.317, -12.824], [-0.411, 0.484, -12.847], [-2.2, 6.514, -12.79], [-4.022, 8.156, -11.939], [0.14, 5.974, -11.645], [-0.504, 10.066, -11.482], [0.285, 2.42, -11.34], [-3.869, 5.127, -11.29], [-4.19, 10.71, -11.158], [-1.981, 1.147, -10.705], [-1.904, 5.849, -9.883], [-5.854, 5.945, -9.866], [1.871, 5.952, -9.764], [-2.162, 10.093, -9.771], [-1.949, 3.729, -8.682], [-2.051, 7.966, -8.552], [1.936, 8.035, -8.485], [-5.951, 7.942, -8.445], [-6.016, 4.036, -8.376], [-0.063, 3.973, -7.147], [-3.861, 4.008, -7.142], [-0.061, 8.045, -7.083], [3.96, 8.044, -7.056], [-3.977, 8.007, -7.031], [-4.014, 2.026, -5.669], [-3.997, 5.987, -5.662], [-4.007, 10.034, -5.658], [-0.008, 2.022, -5.649], [-0.006, 5.998, -5.701], [2.005, 6.015, -4.253], [-2.005, 2.005, -4.253], [-2.005, 6.015, -4.253], [-2.005, 10.024, -4.253], [-6.015, 6.015, -4.253], [2.005, 8.019, -2.835], [-2.005, 4.01, -2.835], [-2.005, 8.019, -2.835], [-6.015, 4.01, -2.835], [2.005, 4.01, -2.835], [-4.01, 8.019, -1.418], [4.01, 8.019, -1.418], [0.0, 4.01, -1.418], [0.0, 8.019, -1.418], [-4.01, 4.01, -1.418], [-4.01, 10.024, 0.0], [0.0, 2.005, 0.0], [0.0, 6.015, 0.0], [-4.01, 2.005, 0.0], [-4.01, 6.015, 0.0], [-2.005, 6.015, 1.418], [-2.005, 10.024, 1.418], [-6.015, 6.015, 1.418], [2.005, 6.015, 1.418], [-2.005, 2.005, 1.418], [-2.005, 8.019, 2.835], [-6.015, 4.01, 2.835], [2.005, 4.01, 2.835], [2.005, 8.019, 2.835], [-2.005, 4.01, 2.835], [0.0, 4.01, 4.253], [0.0, 8.019, 4.253], [-4.01, 4.01, 4.253], [-4.01, 8.019, 4.253], [0.0, 0.0, 4.253], [-0.002, 6.015, 5.663], [-4.015, 2.004, 5.669], [-4.005, 6.018, 5.676], [-4.011, 10.02, 5.69], [-0.002, 2.008, 5.655], [-6.027, 6.047, 7.068], [-2.002, 1.988, 7.068], [-1.994, 6.044, 7.094], [1.984, 5.977, 7.096], [-1.993, 10.032, 7.106], [-1.923, 4.006, 8.453], [-6.025, 4.055, 8.473], [1.954, 7.989, 8.476], [-6.004, 7.998, 8.57], [-2.017, 8.038, 8.568], [-3.949, 4.138, 9.759], [-4.046, 11.874, 9.841], [0.0, 3.972, 9.985], [0.003, 7.998, 9.979], [-4.004, 8.038, 10.036], [-4.188, 2.242, 11.214], [-0.383, 1.759, 11.337], [-3.534, 5.925, 11.4], [0.064, 5.978, 11.48], [-4.126, 10.165, 11.683], [0.321, 3.645, 12.861], [-4.425, 7.778, 12.882], [-2.4, 1.746, 12.896], [-1.816, 9.526, 12.921], [-1.7, 6.276, 13.386], [-4.339, 4.399, 13.404], [1.746, 6.313, 13.466], [-7.682, 4.271, 13.46], [-6.119, 6.196, 14.183], [-0.085, 8.173, 14.166], [-1.965, 3.814, 14.19], [-3.962, 9.758, 14.368], [-5.986, 3.007, 14.89], [2.212, 8.405, 14.9], [-3.831, 6.431, 14.913], [-0.002, 5.016, 14.923], [-3.616, 2.284, 15.643], [-0.311, 2.395, 15.643], [-5.649, 8.307, 15.686], [-2.275, 8.386, 15.683], [-2.245, 5.084, 16.424], [-4.232, 11.109, 16.46], [0.46, 7.017, 16.427], [-5.557, 5.001, 16.418], [-1.847, 10.427, 17.206], [0.137, 4.419, 17.218], [1.97, 8.98, 17.206], [-4.045, 6.968, 17.216], [2.124, 5.673, 17.848], [-3.88, 3.662, 17.83], [-1.702, 7.146, 17.848], [0.302, 1.162, 17.836], [-1.51, 3.021, 18.641], [-3.51, 9.033, 18.64], [-0.191, 9.096, 18.636], [-6.205, 7.104, 18.648], [-0.134, 5.777, 19.373], [-6.144, 3.777, 19.348], [2.576, 7.723, 19.356], [-3.451, 5.712, 19.353], [-3.776, 3.126, 20.149], [2.25, 5.145, 20.17], [0.074, 1.637, 20.155], [-1.935, 7.66, 20.161], [-3.777, 10.398, 20.783], [-1.799, 4.38, 20.803], [0.416, 7.846, 20.779], [-5.605, 5.832, 20.792], [0.592, 3.705, 21.547], [-1.395, 9.735, 21.58], [-2.095, 1.8, 21.548], [-4.103, 7.796, 21.572]]}}, {"contact_face": "(010)", "contact_strains_percent": [3.7, -4.5], "area_angstrom2": 96.5, "formula": "As53Ga48Si46Ti55", "electron_barrier_eV": 0.68, "hole_barrier_eV": 0.54, "interface_energy_J_per_m2": 1.09, "k_mesh": [4, 2, 1], "largest_force_eV_per_angstrom": 0.105, "relaxation_settled": true, "thickest_mixed_layer_angstrom": 1.3, "contact_atoms": 101, "contact_atoms_over_3.6_angstrom_from_the_semiconductors": 63, "structure_from_the_learned_potential": {"lattice_angstrom": [[8.019, 0.0, 0.0], [0.0, 12.029, 0.0], [0.84, 1.767, 39.419]], "species": ["Ti", "Ti", "Si", "Ti", "Si", "Ti", "Ti", "Ti", "Si", "Si", "Si", "Si", "Ti", "Ti", "Ti", "Ti", "Ti", "Ti", "Si", "Si", "As", "As", "As", "As", "As", "Ga", "Ga", "Ga", "Ga", "Ga", "Ga", "As", "As", "As", "As", "As", "As", "Ga", "Ga", "Ga", "Ga", "Ga", "Ga", "As", "As", "As", "As", "As", "As", "Ga", "Ga", "Ga", "Ga", "Ga", "Ga", "As", "As", "As", "As", "As", "As", "Ga", "Ga", "Ga", "Ga", "Ga", "Ga", "As", "As", "As", "As", "As", "As", "Ga", "Ga", "Ga", "Ga", "Ga", "Ga", "As", "As", "As", "As", "As", "As", "Ga", "Ga", "Ga", "Ga", "Ga", "Ga", "As", "As", "As", "As", "As", "As", "Ga", "Ga", "Ga", "Ga", "Ga", "Ga", "As", "As", "As", "As", "As", "As", "Ga", "Ga", "Ga", "Ga", "Ga", "Ga", "As", "As", "Ti", "As", "As", "As", "As", "Ti", "Ti", "Si", "Ti", "Ti", "Ti", "Si", "Ti", "Ti", "Ti", "Ti", "Si", "Ti", "Si", "Ti", "Si", "Si", "Si", "Si", "Ti", "Ti", "Ti", "Ti", "Si", "Si", "Si", "Ti", "Ti", "Ti", "Si", "Si", "Si", "Ti", "Ti", "Ti", "Ti", "Ti", "Ti", "Si", "Si", "Si", "Si", "Si", "Si", "Ti", "Ti", "Ti", "Si", "Si", "Si", "Ti", "Ti", "Ti", "Si", "Si", "Si", "Ti", "Ti", "Ti", "Ti", "Ti", "Ti", "Si", "Si", "Si", "Si", "Si", "Si", "Ti", "Ti", "Ti", "Si", "Si", "Si", "Ti", "Ti", "Ti", "Si", "Si", "Si"], "cartesian_positions_angstrom": [[2.711, 5.931, -14.26], [4.793, 9.013, -14.198], [4.254, 11.483, -14.2], [0.075, 9.985, -14.174], [4.795, 4.552, -14.166], [5.378, 1.946, -14.165], [2.093, 0.916, -14.151], [7.419, 4.943, -14.122], [2.178, 8.533, -14.128], [7.445, 0.554, -14.099], [6.892, 7.513, -14.078], [1.521, 3.447, -14.079], [2.719, 10.408, -12.538], [0.775, 7.266, -12.486], [5.348, 6.34, -12.405], [3.333, 3.395, -12.388], [6.029, 11.297, -12.389], [0.007, 2.397, -12.338], [5.839, 3.654, -12.227], [0.684, 11.94, -12.204], [3.92, 0.836, -12.116], [2.936, 5.884, -11.737], [4.643, 8.956, -11.621], [0.047, 9.59, -11.534], [7.753, 5.149, -11.444], [1.646, 2.073, -10.248], [6.652, 2.114, -10.083], [2.188, 10.017, -9.973], [5.781, 5.924, -9.857], [6.135, 9.841, -9.834], [1.69, 5.973, -9.692], [6.035, 0.026, -8.73], [2.0, 0.092, -8.668], [1.942, 3.906, -8.482], [5.973, 3.918, -8.468], [2.008, 8.06, -8.47], [6.123, 7.916, -8.385], [4.003, 0.034, -7.222], [0.013, 12.037, -7.201], [3.97, 3.966, -7.073], [7.974, 3.997, -7.048], [4.044, 8.014, -7.061], [0.065, 8.05, -6.968], [4.006, 1.966, -5.68], [4.01, 5.995, -5.671], [4.013, 10.063, -5.72], [8.006, 1.97, -5.683], [8.028, 6.006, -5.637], [8.024, 10.09, -5.668], [6.015, 10.024, -4.253], [6.015, 2.005, -4.253], [6.015, 6.015, -4.253], [2.005, 10.024, -4.253], [2.005, 2.005, -4.253], [2.005, 6.015, -4.253], [6.015, 0.0, -2.835], [6.015, 4.01, -2.835], [6.015, 8.019, -2.835], [2.005, 12.029, -2.835], [2.005, 4.01, -2.835], [2.005, 8.019, -2.835], [0.0, 8.019, -1.418], [0.0, 0.0, -1.418], [0.0, 4.01, -1.418], [4.01, 8.019, -1.418], [4.01, 0.0, -1.418], [4.01, 4.01, -1.418], [0.0, 10.024, 0.0], [0.0, 2.005, 0.0], [0.0, 6.015, 0.0], [4.01, 10.024, 0.0], [4.01, 2.005, 0.0], [4.01, 6.015, 0.0], [2.005, 6.015, 1.418], [2.005, 10.024, 1.418], [2.005, 2.005, 1.418], [6.015, 6.015, 1.418], [6.015, 10.024, 1.418], [6.015, 2.005, 1.418], [2.005, 8.019, 2.835], [2.005, 12.029, 2.835], [2.005, 4.01, 2.835], [6.015, 8.019, 2.835], [6.015, 12.029, 2.835], [6.015, 4.01, 2.835], [4.01, 4.01, 4.253], [4.01, 8.019, 4.253], [4.01, 0.0, 4.253], [8.019, 4.01, 4.253], [8.019, 8.019, 4.253], [8.019, 0.0, 4.253], [4.118, 6.036, 5.671], [3.961, 9.983, 5.671], [3.966, 2.027, 5.662], [8.071, 6.017, 5.665], [8.0, 9.997, 5.733], [8.002, 2.021, 5.666], [5.984, 2.162, 7.042], [2.094, 5.99, 7.019], [1.962, 2.032, 7.108], [5.932, 9.902, 7.112], [2.008, 9.873, 7.167], [6.124, 6.088, 7.157], [5.522, 0.071, 8.277], [1.772, 11.984, 8.441], [2.173, 4.047, 8.496], [6.107, 4.087, 8.582], [2.144, 7.822, 8.615], [6.181, 8.026, 8.739], [7.393, 11.864, 9.632], [0.187, 4.42, 9.904], [3.775, 0.315, 10.02], [4.124, 4.412, 10.025], [4.209, 7.335, 10.19], [0.271, 8.075, 10.256], [3.137, 9.912, 10.737], [0.14, 2.123, 10.851], [1.321, 11.729, 11.08], [7.359, 10.638, 12.338], [4.736, 2.632, 12.335], [6.818, 5.543, 12.342], [2.06, 6.629, 12.412], [4.222, 5.243, 12.526], [6.357, 8.093, 12.632], [1.62, 1.607, 12.632], [1.498, 9.126, 12.642], [0.85, 4.137, 12.665], [3.585, 0.058, 12.691], [4.226, 9.427, 12.702], [6.861, 1.131, 12.761], [6.197, 3.734, 14.362], [0.869, 11.744, 14.383], [0.237, 6.688, 14.385], [2.407, 5.193, 14.389], [2.959, 2.746, 14.395], [5.596, 6.348, 14.39], [5.629, 10.741, 14.409], [2.923, 10.341, 14.44], [7.744, 9.172, 14.439], [0.25, 2.359, 14.436], [5.038, 1.183, 14.452], [3.527, 7.708, 14.461], [4.193, 5.141, 16.211], [6.872, 1.126, 16.23], [1.527, 9.131, 16.236], [4.746, 2.68, 16.228], [7.42, 10.682, 16.224], [2.04, 6.657, 16.223], [0.9, 4.111, 16.212], [3.573, 0.087, 16.238], [6.247, 8.099, 16.226], [1.534, 1.492, 16.212], [4.208, 9.507, 16.226], [6.856, 5.489, 16.2], [6.234, 3.733, 18.029], [0.888, 11.751, 18.026], [3.551, 7.735, 18.028], [2.933, 2.694, 18.028], [5.609, 10.714, 18.034], [0.247, 6.695, 18.03], [2.39, 5.166, 18.03], [5.063, 1.16, 18.034], [7.733, 9.174, 18.035], [5.602, 6.341, 18.028], [0.266, 2.338, 18.025], [2.935, 10.351, 18.036], [4.199, 5.135, 19.84], [6.878, 1.126, 19.836], [1.528, 9.14, 19.839], [4.742, 2.662, 19.837], [7.42, 10.681, 19.837], [2.064, 6.668, 19.835], [0.896, 4.099, 19.833], [3.574, 0.086, 19.839], [6.245, 8.105, 19.84], [1.525, 1.487, 19.835], [4.198, 9.5, 19.842], [6.864, 5.496, 19.839], [6.234, 3.732, 21.639], [0.891, 11.752, 21.645], [3.546, 7.731, 21.658], [2.93, 2.69, 21.639], [5.614, 10.715, 21.647], [0.254, 6.702, 21.639], [2.383, 5.162, 21.643], [5.065, 1.156, 21.642], [7.74, 9.178, 21.647], [5.605, 6.347, 21.654], [0.266, 2.339, 21.644], [2.935, 10.348, 21.647], [4.183, 5.134, 23.459], [6.887, 1.127, 23.442], [1.528, 9.132, 23.466], [4.735, 2.679, 23.432], [7.437, 10.678, 23.456], [2.029, 6.638, 23.46], [0.908, 4.09, 23.471], [3.572, 0.087, 23.458], [6.272, 8.117, 23.481], [1.527, 1.496, 23.46], [4.22, 9.511, 23.451], [6.882, 5.488, 23.454]]}, "structure_relaxed_in_r2scan": {"lattice_angstrom": [[8.019, 0.0, 0.0], [0.0, 12.029, 0.0], [0.879, 1.761, 39.475]], "species": ["Ti", "Ti", "Si", "Ti", "Si", "Ti", "Ti", "Ti", "Si", "Si", "Si", "Si", "Ti", "Ti", "Ti", "Ti", "Ti", "Ti", "Si", "Si", "As", "As", "As", "As", "As", "Ga", "Ga", "Ga", "Ga", "Ga", "Ga", "As", "As", "As", "As", "As", "As", "Ga", "Ga", "Ga", "Ga", "Ga", "Ga", "As", "As", "As", "As", "As", "As", "Ga", "Ga", "Ga", "Ga", "Ga", "Ga", "As", "As", "As", "As", "As", "As", "Ga", "Ga", "Ga", "Ga", "Ga", "Ga", "As", "As", "As", "As", "As", "As", "Ga", "Ga", "Ga", "Ga", "Ga", "Ga", "As", "As", "As", "As", "As", "As", "Ga", "Ga", "Ga", "Ga", "Ga", "Ga", "As", "As", "As", "As", "As", "As", "Ga", "Ga", "Ga", "Ga", "Ga", "Ga", "As", "As", "As", "As", "As", "As", "Ga", "Ga", "Ga", "Ga", "Ga", "Ga", "As", "As", "Ti", "As", "As", "As", "As", "Ti", "Ti", "Si", "Ti", "Ti", "Ti", "Si", "Ti", "Ti", "Ti", "Ti", "Si", "Ti", "Si", "Ti", "Si", "Si", "Si", "Si", "Ti", "Ti", "Ti", "Ti", "Si", "Si", "Si", "Ti", "Ti", "Ti", "Si", "Si", "Si", "Ti", "Ti", "Ti", "Ti", "Ti", "Ti", "Si", "Si", "Si", "Si", "Si", "Si", "Ti", "Ti", "Ti", "Si", "Si", "Si", "Ti", "Ti", "Ti", "Si", "Si", "Si", "Ti", "Ti", "Ti", "Ti", "Ti", "Ti", "Si", "Si", "Si", "Si", "Si", "Si", "Ti", "Ti", "Ti", "Si", "Si", "Si", "Ti", "Ti", "Ti", "Si", "Si", "Si"], "cartesian_positions_angstrom": [[2.673, 5.934, -14.255], [4.758, 9.031, -14.187], [4.22, 11.498, -14.212], [0.03, 9.964, -14.153], [4.777, 4.564, -14.195], [5.335, 1.948, -14.184], [2.059, 0.915, -14.179], [7.384, 4.932, -14.141], [2.156, 8.546, -14.149], [7.408, 0.575, -14.132], [6.836, 7.483, -14.12], [1.485, 3.436, -14.112], [2.712, 10.429, -12.522], [0.713, 7.282, -12.52], [5.298, 6.302, -12.402], [3.299, 3.387, -12.417], [5.999, 11.26, -12.41], [-0.002, 2.4, -12.329], [5.816, 3.643, -12.242], [0.625, 11.947, -12.246], [3.899, 0.862, -12.146], [2.875, 5.862, -11.763], [4.656, 8.963, -11.617], [0.087, 9.621, -11.517], [7.712, 5.158, -11.492], [1.652, 2.125, -10.242], [6.735, 2.147, -10.032], [2.223, 9.971, -9.947], [5.723, 5.949, -9.865], [6.157, 9.862, -9.832], [1.66, 5.978, -9.707], [6.034, 0.047, -8.714], [2.022, 0.1, -8.678], [1.945, 3.921, -8.463], [5.99, 3.948, -8.453], [2.009, 8.043, -8.437], [6.132, 7.929, -8.391], [4.009, 0.037, -7.216], [0.022, 12.026, -7.213], [3.981, 3.967, -7.072], [7.983, 4.001, -7.031], [4.061, 8.014, -7.052], [0.057, 8.05, -6.957], [4.008, 1.968, -5.674], [4.012, 5.993, -5.668], [4.015, 10.067, -5.712], [8.011, 1.963, -5.68], [8.029, 6.007, -5.628], [8.026, 10.092, -5.661], [6.015, 10.024, -4.253], [6.015, 2.005, -4.253], [6.015, 6.015, -4.253], [2.005, 10.024, -4.253], [2.005, 2.005, -4.253], [2.005, 6.015, -4.253], [6.015, 0.0, -2.835], [6.015, 4.01, -2.835], [6.015, 8.019, -2.835], [2.005, 12.029, -2.835], [2.005, 4.01, -2.835], [2.005, 8.019, -2.835], [0.0, 8.019, -1.418], [0.0, 0.0, -1.418], [0.0, 4.01, -1.418], [4.01, 8.019, -1.418], [4.01, 0.0, -1.418], [4.01, 4.01, -1.418], [0.0, 10.024, 0.0], [0.0, 2.005, 0.0], [0.0, 6.015, 0.0], [4.01, 10.024, 0.0], [4.01, 2.005, 0.0], [4.01, 6.015, 0.0], [2.005, 6.015, 1.418], [2.005, 10.024, 1.418], [2.005, 2.005, 1.418], [6.015, 6.015, 1.418], [6.015, 10.024, 1.418], [6.015, 2.005, 1.418], [2.005, 8.019, 2.835], [2.005, 12.029, 2.835], [2.005, 4.01, 2.835], [6.015, 8.019, 2.835], [6.015, 12.029, 2.835], [6.015, 4.01, 2.835], [4.01, 4.01, 4.253], [4.01, 8.019, 4.253], [4.01, 0.0, 4.253], [8.019, 4.01, 4.253], [8.019, 8.019, 4.253], [8.019, 0.0, 4.253], [4.094, 6.027, 5.647], [3.94, 9.992, 5.68], [3.949, 2.028, 5.65], [8.071, 6.014, 5.667], [7.99, 10.003, 5.722], [7.982, 2.017, 5.663], [5.958, 2.16, 7.038], [2.1, 6.006, 7.037], [1.945, 2.04, 7.09], [5.929, 9.883, 7.102], [1.976, 9.839, 7.187], [6.082, 6.078, 7.111], [5.526, 0.064, 8.278], [1.766, 11.993, 8.424], [2.178, 4.031, 8.486], [6.127, 4.087, 8.553], [2.144, 7.825, 8.672], [6.134, 7.99, 8.672], [7.43, 12.084, 9.611], [0.211, 4.759, 9.819], [3.777, 0.345, 10.0], [4.146, 4.43, 9.988], [4.271, 7.335, 10.254], [0.154, 7.52, 10.239], [3.11, 9.964, 10.748], [0.211, 2.322, 10.869], [1.325, 11.783, 11.098], [7.414, 10.633, 12.348], [4.781, 2.647, 12.393], [6.804, 5.534, 12.409], [2.073, 6.624, 12.421], [4.239, 5.233, 12.496], [6.396, 8.087, 12.588], [1.643, 1.639, 12.628], [1.515, 9.107, 12.628], [0.842, 4.156, 12.73], [3.59, 0.062, 12.675], [4.251, 9.372, 12.645], [6.902, 1.128, 12.703], [6.212, 3.729, 14.406], [0.897, 11.744, 14.368], [0.248, 6.658, 14.381], [2.448, 5.181, 14.408], [2.977, 2.734, 14.404], [5.601, 6.357, 14.409], [5.666, 10.736, 14.361], [2.963, 10.331, 14.423], [7.773, 9.156, 14.423], [0.257, 2.346, 14.444], [5.073, 1.179, 14.434], [3.507, 7.694, 14.463], [4.203, 5.141, 16.233], [6.88, 1.121, 16.23], [1.551, 9.13, 16.229], [4.749, 2.662, 16.242], [7.432, 10.672, 16.21], [2.038, 6.638, 16.24], [0.923, 4.098, 16.219], [3.602, 0.077, 16.228], [6.282, 8.101, 16.227], [1.54, 1.468, 16.22], [4.224, 9.496, 16.217], [6.861, 5.475, 16.224], [6.238, 3.727, 18.05], [0.895, 11.742, 18.024], [3.544, 7.728, 18.033], [2.936, 2.673, 18.036], [5.626, 10.708, 18.035], [0.252, 6.69, 18.046], [2.406, 5.151, 18.052], [5.084, 1.151, 18.048], [7.761, 9.174, 18.042], [5.612, 6.347, 18.046], [0.275, 2.332, 18.039], [2.957, 10.352, 18.043], [4.206, 5.135, 19.868], [6.883, 1.125, 19.855], [1.544, 9.14, 19.857], [4.732, 2.649, 19.855], [7.422, 10.676, 19.856], [2.057, 6.654, 19.86], [0.91, 4.08, 19.859], [3.595, 0.075, 19.861], [6.268, 8.103, 19.861], [1.528, 1.458, 19.858], [4.208, 9.49, 19.86], [6.872, 5.482, 19.861], [6.23, 3.724, 21.66], [0.888, 11.738, 21.686], [3.538, 7.726, 21.692], [2.928, 2.669, 21.666], [5.626, 10.705, 21.688], [0.258, 6.691, 21.676], [2.401, 5.153, 21.672], [5.088, 1.153, 21.67], [7.767, 9.177, 21.67], [5.612, 6.348, 21.678], [0.27, 2.328, 21.676], [2.951, 10.351, 21.678], [4.196, 5.148, 23.493], [6.887, 1.132, 23.492], [1.541, 9.137, 23.494], [4.728, 2.673, 23.462], [7.43, 10.668, 23.501], [2.026, 6.624, 23.499], [0.925, 4.068, 23.494], [3.598, 0.084, 23.491], [6.279, 8.101, 23.483], [1.524, 1.463, 23.506], [4.229, 9.502, 23.497], [6.893, 5.471, 23.484]]}}], "notes_on_the_results": {"notes": ["in cells 1 and 2 the two interfaces together are rich in the semiconductor's anions, as the search could choose among a face's endings and add atoms; a real contact with fewer to draw on could have another barrier", "the search could add or remove atoms at the chemical potentials given, as if from a reservoir, and the interface energy includes what that gained; had the two crystals been their only source, with pure elements left over, the same cells would give 1.80 J/m², or less if those elements reacted in turn", "the calculated gap is 0.2 to 0.4 eV narrower than the measured one"]}, "run_times": ["structure search with the learned potential PET-MAD, 2 runs (158 to 202 atoms): 502 to 520 s each on 16 vCPUs (Intel Xeon).", "r²SCAN relaxation in our DFT code (158 atoms): 227 s on 16 vCPUs (AMD EPYC).", "r²SCAN single point in our DFT code (158 atoms): 528 s on 60 vCPUs (AMD EPYC).", "r²SCAN relaxation in our DFT code (202 atoms): 526 s on 60 vCPUs (AMD EPYC).", "r²SCAN single point in our DFT code (202 atoms): 117 s on 60 vCPUs (AMD EPYC)."]}